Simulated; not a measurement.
{"defect": "C in place of N", "passivant": "H", "place": "6.0 Å into the GaN from interface 2, the N face, (000-1), of GaN under Si₃N₄", "stack": "Si₃N₄ on the polar faces of GaN", "series": ["H beside C on the N site of GaN in a stack of Si₃N₄ on the polar faces of GaN, by its depth at interface 1, the Ga face, (0001), of GaN under Si₃N₄"], "model": "The clean cell has 292 atoms and is 11.5 × 11.5 Å in the plane. It repeats 12 Å of GaN and 11 Å of amorphous Si₃N₄, with no vacuum. In the plane the GaN has r²SCAN's lattice constant (a = 3.184 Å). The film is one small network of about 3.0 g/cm³, which stands in for the glass. 10% of its atoms are H, which its band edges and permittivity leave out. Interface 1 has 13 Ga–N bonds to the film. Interface 2 has seven N–Si bonds to the film, with three threefold N atoms left unbonded to it. Both faces' bonding was chosen by counting electrons, to fill every bond and to offset the crystal's polarisation. In r²SCAN the highest filled level, which lies mostly on N in the film, is 0.4 eV over the channel's valence edge. The cell has one twofold N atom, five fourfold N atoms and one fivefold Si atom. The cell is one of 48 networks that were annealed by switching bonds under a model of springs, with 21 H atoms on chosen sorts of site. The learned potential PET-MAD relaxed the lowest, and r²SCAN chose among eight for a low energy, a clean gap, a small field in the channel and a usual density. The cell was aged until 47 anneals and pushes with PET-MAD proposed nothing that r²SCAN put 0.01 eV lower. r²SCAN then relaxed its atoms and its period. A real interface has many local structures, and this is only one.", "method": "Plane-wave PAW DFT in our DFT code, with waves that fade out about a cutoff of 510 eV and end at 561, the one k-point (¼, ¼, ¼) and 0.01 eV of Gaussian smearing. The meta-GGA r²SCAN and the screened hybrid HSE06 each relaxed all the atoms, at a fixed lattice. The learned potential PET-MAD, which knows no charge, relaxed 52 starts of the bare defect and 88 with the passivant, and proposed their forms. Rough neutral single points, and then the relaxed states' orbitals, suggested which charges could be stable with the Fermi level between about 0.0 and 3.5 eV on HSE06's scale below. No charge past ±4 was tried, nor past ±2 in a cell that differs from the clean one only by an O atom or an added H. r²SCAN relaxed the likeliest forms, and any that were built by rule, with the charge +4, +3, +2, +1, 0 or −1 when bare and 0 with the passivant. In each charge that the bare defect or the passivated one held, it also relaxed any new form among the lowest two that another learned potential found from those forms and 32 or more distortions. For the bare and the passivated defect that search had two rounds, whose starts and forms are counted together, repeats included. The second had more and other distortions, and handed up to twice as many forms to r²SCAN. HSE06 relaxed the lowest of them, and further starts. Each charge's lowest state was then solved again with a free spin and a search for lower electronic states. A charge counts only if it stays at the defect, and its periodic images are removed by this study's own solution of Komsa and Pasquarello's model for layered dielectrics. The single points are only of the charges that HSE06 holds. So small a cell can't show a shallow level. A layer's band edges are calculated apart, in the same functional on a k-mesh, and lined up by the potential at its inner atoms. They are the bulk material's, and lack a thin layer's confinement, though a monolayer's are those of the lone sheet. A crystal's have r²SCAN's shift from spin–orbit coupling, which nothing else has, and a glass's lie in the tails of its bands. No energy has vibrations or temperature.", "known_errors": "Against 10 measured activation energies of H₂'s reaction with dangling bonds and of the H's loss, with zero-point terms, HSE06 was 0.35 eV off on average (16% of their size). That missed our marks, but beat predicting no change between like cases. The others' mean misses were: HISS 0.36 eV (17%), r²SCAN 0.39 eV (18%). At the Si and Ge of a channel, its barriers counted from H₂ in the gas were on average 0.33 eV too low (21%), and its energies to free an H atom 0.48 eV too high (18%). Some of the measured barriers count from H₂ dissolved in the oxide, which could move that first error by 0.1 eV (6%) either way. Those are all in Si, SiGe, SiC or SiO₂, and no other material's, passivant's or step's energy was checked. r²SCAN's anharmonic X–H stretches were on average 2.6% from 12 measured ones, some of them on free surfaces. That failed our check, as it did no better between like cases than predicting no change. Against 10 measured levels of dangling bonds at Si and SiC under SiO₂, HSE06 was 0.58 eV off on average (28% of the gap). That failed our check, as it did no better between like cases than predicting no change. On Si its +1/0 levels were on average 0.31 eV too low (28%), and its 0/−1 levels 0.13 eV too high (12%). On SiC those of a C adatom over a second-layer C, which may not be the measured centre, were 2.01 eV too high (62%). On the hollow site, which was tried afterwards, its +1/0 level was 0.43 eV too low (13%), and its 0/−1 level 0.92 eV too high (28%). Against 46 measured levels of main-group defects in bulk crystals, placed in the middle of such stacks' channels, HSE06 gave a value for 43, and was 0.13 eV off on average (7% of the gap). That missed our marks, but beat predicting no change between like cases. Against 24 measured levels of transition metals placed likewise, HSE06 was 0.18 eV off on average (13% of the gap). That passed our check. Against 9 measured levels in insulators, which are less surely assigned, HSE06 gave a value for 7, and was 0.54 eV off on average (8% of the insulator's calculated gap), mostly too low. That missed our marks, but beat predicting no change between like cases. Against 36 measured valence offsets at insulators, HSE06 was 0.73 eV off on average (36% of their size), mostly too low. That missed our marks, but beat predicting no change between like cases. HSE06's isotropic hyperfine couplings were a median of 22% from 9 measured ones. That missed our marks, but beat predicting no change between like cases. This stack's HSE06 barrier for holes from amorphous Si₃N₄ into GaN, at its (0001) face, is 0.10 eV (23%) over the median of 4 laboratories' measurements, which span 1.6 eV. This stack's HSE06 barrier for holes from GaN into amorphous Si₃N₄, at its (000-1) face, is 0.51 eV (11% of the latter layer's calculated gap) under the median of 2 laboratories' measurements. At the nitride's K centre (a dangling bond on Si with three N behind it), HSE06 had the neutral's spin on that Si, as measured, at 6 of 6 sites, and the measured negative U at 2 of 6 sites (with no value at 1). The mean of its two levels was 1.22 eV too low (27% of the gap). This is no independent check. A 4×4 k-mesh moved r²SCAN's formation energies of seven defects by up to 0.03 eV (about 1%) in a stack on Si that is 12 Å wide, and a Si vacancy's by 0.18 eV (about 5%) in one of 11 Å. The search for forms had one round unless the method says two, and it can miss a lower one, above all in a glass. After one round, a harder search put some charge over 0.1 eV lower in r²SCAN in 18 of 70 random defects, by 0.55 eV on average (19% of those formation energies) and up to 1.3. After two, a third round did so in 8 of 50 others, by 0.47 eV on average (23% of those formation energies) and up to 1.0. A state with fewer than two unpaired electrons had our DFT code's light search for lower electronic states, and its standard one lowered none of 180 such states. In 139 defects, VASP's r²SCAN levels on the same structures differed by 0.02 eV on average (0.8% of the first layer's HSE06 gap). In 73 cases drawn at random, a wider search from another seed found a passivated form over 0.1 eV lower in r²SCAN for 21, by up to 3.44 eV (74% of its binding energy). In 69 cases, VASP's r²SCAN binding energy on the same structures differed by 0.03 eV on average (0.5%).", "notes": ["The lone interstitial: In HSE06's charge +1 it brings the new bonds N5–Ga50 and N65–H293.", "In HSE06 the valence band of amorphous Si₃N₄ reaches into the gap of GaN, to 0.24 eV, so a level or a Fermi level under that lies in that band.", "Bare: None of the other charges that were tried gave HSE06 a deep level in that range. This cell can't show a shallow level.", "With the passivant: No other charge was run, as no form had an orbital at the defect that could take one in that range. This cell can't show a shallow level."], "conventions": "Edges, levels and orbitals count from each functional's own valence edge of GaN, where that layer comes nearest to the bare defect, though a lone interstitial inside that layer counts from the edge at its own place. A built-in field makes that edge vary with depth, which moves any energy that changes the charge. A binding energy is what it takes to remove the passivant, and a reaction energy is negative where passivation gives energy off. An energy at an edge or at mid-gap has the Fermi level there in GaN, and each defect in its lowest held charge. Atoms keep their numbers in the clean stack, added ones follow those, and z runs across the layers. Each near atom is at its periodic image nearest the defect, so a bond may cross the cell's edge. An IAO charge is an atom's charge in our DFT code's intrinsic atomic orbitals.", "band_edges_eV": {"HSE06": {"GaN": {"valence": 0.0, "conduction": 3.21}, "amorphous Si₃N₄": {"valence": 0.24, "conduction": 4.69}}, "HISS": {"GaN": {"valence": 0.0, "conduction": 4.06}, "amorphous Si₃N₄": {"valence": 0.18, "conduction": 5.46}}, "TASK": {"GaN": {"valence": 0.0, "conduction": 3.11}, "amorphous Si₃N₄": {"valence": 0.31, "conduction": 4.82}}, "r²SCAN": {"GaN": {"valence": 0.0, "conduction": 2.36}, "amorphous Si₃N₄": {"valence": 0.34, "conduction": 3.9}}, "G₀W₀ from HSE06, in the bulk crystal, on HSE06's scale, with no like correction to the defect's levels": {"known_error": "G₀W₀'s edges aren't shown to be better than the hybrids'. It has no vertex terms or vibrations, its gap of Si is 1.41 eV, or 26% over the 1.12 measured at room temperature, and a start from r²SCAN made seven crystals' gaps 6 to 15% narrower.", "GaN": {"valence": -0.8, "conduction": 3.11}}}, "binding_energy_eV": {"against a free H atom": {"at the valence edge": {"HSE06": 4.13, "HISS": 4.53, "r²SCAN": 3.59}, "at mid-gap": {"HSE06": 2.52, "HISS": 2.51, "r²SCAN": 2.41}, "at the conduction edge": {"HSE06": 0.92, "HISS": 0.48, "r²SCAN": 1.23}}, "against interstitial H, as found at one place 4.9 Å into the GaN": {"at the valence edge, where HSE06 gives that the charge +1": {"HSE06": 0.41, "r²SCAN": 0.45}, "at mid-gap, where HSE06 gives that the charge +1": {"HSE06": 0.41, "r²SCAN": 0.45}, "at the conduction edge, where HSE06 gives that the charge +1": {"HSE06": 0.41, "r²SCAN": 0.45}}}, "reaction_energy_at_mid-gap_eV": {"exchanging atoms with H₂ molecules": {"HSE06": -0.26, "HISS": -0.25, "r²SCAN": -0.08}}, "effect on the gap of GaN": {"bare, it has the charge −1 across the gap, as a fixed charge or an ionised acceptor; with the passivant, it is neutral across the gap": ["HSE06", "HISS", "r²SCAN"]}, "lowest_held_charges_as_the_Fermi_level_rises_through_that_gap": {"bare": {"HSE06": ["−1"], "HISS": ["−1"], "TASK": ["−1"], "r²SCAN": ["−1"]}, "passivated": {"HSE06": ["0"], "HISS": ["0"], "r²SCAN": ["0"]}}, "charge_transition_levels_eV": {"bare": "No deep level was found.", "passivated": "No deep level was found."}, "agreement_of_the_functionals": {"spread_of_the_binding_energy_at_mid-gap": "0.11 eV, or 4% of HSE06's binding energy", "all_give_the_reaction_with_the_elements_one_sign": true, "all_give_one_effect_on_the_gap": true}, "bare_at_mid-gap_in_HSE06": [{"charge": "−1", "net_spin_moment_mu_B": 0, "atoms": [{"atom": "C293", "bonds_angstrom": {"Ga56": 1.922, "Ga87": 1.924, "Ga84": 1.924, "Ga83": 1.925}, "bond_angles_degrees": [107.4, 107.7, 108.7, 110.7, 110.7, 111.5], "iao_charge": -0.98}], "new_bonds_angstrom": {"Ga56–C293": 1.92, "Ga83–C293": 1.92, "Ga84–C293": 1.92, "Ga87–C293": 1.92}, "largest_move_of_a_host_atom_angstrom": {"within 5 Å": 0.04, "beyond": 0.04}, "included_correction_for_periodic_images_eV": 0.11}], "passivated_in_HSE06": [{"charge": "0", "net_spin_moment_mu_B": 0, "atoms": [{"atom": "C293", "bonds_angstrom": {"H294": 1.098, "Ga56": 2.005, "Ga87": 2.007, "Ga83": 2.017, "Ga84": 2.018}, "iao_charge": -0.97}, {"atom": "H294", "bonds_angstrom": {"C293": 1.098}, "iao_charge": 0.25}], "new_bonds_angstrom": {"Ga56–C293": 2.0, "Ga83–C293": 2.02, "Ga84–C293": 2.02, "Ga87–C293": 2.01, "C293–H294": 1.1}, "largest_move_of_a_host_atom_angstrom": {"within 5 Å": 0.12, "beyond": 0.05}, "included_correction_for_periodic_images_eV": 0.0, "near_atoms_angstrom": {"C293": [-0.11, -0.51, 0.19], "H294": [0.11, 0.51, -0.19], "Ga84": [-1.56, 0.69, 0.91], "Ga56": [-0.14, -0.68, -1.81], "Ga87": [1.74, -0.1, 0.87], "Ga83": [-0.57, -2.37, 0.81], "N72": [-1.04, 2.47, 0.24], "N74": [2.11, 1.71, 0.2], "N42": [1.65, -0.1, -2.34], "N39": [-1.46, 0.65, -2.39], "Ga57": [-1.03, 2.44, -1.72], "Ga79": [0.75, 2.98, 0.83], "Ga59": [2.1, 1.71, -1.76], "N102": [1.67, -0.06, 2.8], "N99": [-1.49, 0.68, 2.83], "N66": [-3.28, 0.19, 0.2], "Ga116": [-0.12, -0.6, 3.37], "N98": [-0.56, -2.39, 2.76], "N65": [-2.33, -2.88, 0.16]}}], "hydrogen's_vibrations_in_r²SCAN": {"charge": "0", "stretches_with_only_that_bond's_atoms_moving_per_cm": [{"bond": "C293–H294", "length_angstrom": 1.096, "with_H": {"harmonic": 2999, "anharmonic_fundamental": 2866}, "with_D": {"harmonic": 2202, "anharmonic_fundamental": 2130}}], "harmonic_modes_of_its_H_with_all_other_atoms_held_per_cm": [739, 784, 2887], "their_zero_point_energy_eV": {"H": 0.273, "D": 0.193}}, "higher_forms_with_the_passivant": {"charge 0": {"HSE06": [{"eV_higher": 0.08, "net_spin_moment_mu_B": 0, "new_bonds_angstrom": {"Ga56–C293": 1.97, "Ga83–H294": 1.82, "Ga84–C293": 1.96, "Ga87–H294": 1.83, "C293–H294": 1.1}}], "r²SCAN": [{"eV_higher": 0.08, "net_spin_moment_mu_B": 0, "new_bonds_angstrom": {"Ga56–C293": 1.96, "Ga83–H294": 1.81, "Ga84–C293": 1.96, "Ga87–H294": 1.82, "C293–H294": 1.1}}, {"eV_higher": 0.58, "net_spin_moment_mu_B": 0, "new_bonds_angstrom": {"Ga56–C293": 1.93, "N65–H294": 1.02, "Ga83–C293": 1.88, "Ga83–H294": 1.86, "Ga84–C293": 1.94, "Ga87–C293": 1.96}, "broken_bonds_angstrom": {"N65–Ga83": 2.7}}, {"eV_higher": 0.62, "net_spin_moment_mu_B": 0, "new_bonds_angstrom": {"N39–H294": 1.02, "Ga56–C293": 1.88, "Ga56–H294": 1.86, "Ga83–C293": 1.96, "Ga84–C293": 1.94, "Ga87–C293": 1.95}, "broken_bonds_angstrom": {"N39–Ga56": 2.78}}, {"eV_higher": 0.65, "net_spin_moment_mu_B": 0, "new_bonds_angstrom": {"N38–H294": 1.01, "Ga56–C293": 1.87, "Ga56–H294": 1.84, "Ga83–C293": 1.94, "Ga84–C293": 1.95, "Ga87–C293": 1.95}, "broken_bonds_angstrom": {"N38–Ga56": 2.79}}, {"eV_higher": 0.93, "net_spin_moment_mu_B": 0, "new_bonds_angstrom": {"Ga56–C293": 1.94, "Ga83–C293": 1.93, "Ga84–C293": 1.9, "Ga87–C293": 1.93, "N99–H294": 1.02}}]}}, "run_times": ["r²SCAN relaxation in our DFT code, 27 runs (292 to 293 atoms): 60 to 1,097 s each on 16 vCPUs (AMD EPYC, Intel Xeon).", "search of the defect's forms with the learned potential PET-MAD, 6 runs (292 to 293 atoms): 147 to 725 s each on 16 vCPUs (AMD EPYC, Intel Xeon).", "r²SCAN single point with a search for lower states in our DFT code, 5 runs (292 to 293 atoms): 124 to 408 s each on 16 vCPUs (AMD EPYC, Intel Xeon).", "r²SCAN rough single points on the proposed forms in our DFT code, 18 runs (292 to 293 atoms): 102 to 349 s each on 16 vCPUs (AMD EPYC, AMD EPYC 9755, AMD EPYC 9R45, Intel Xeon, Intel Xeon 6975P-C).", "relaxations with a learned potential, and not DFT, 11 runs (292 to 293 atoms): 6 to 20 s each on one shared H100.", "r²SCAN relaxation in our DFT code, 26 runs (292 to 293 atoms): 11 to 46 s each on one H100.", "HSE06 relaxation in our DFT code (292 atoms): 520 s on 16 vCPUs (AMD EPYC).", "HSE06 single point with a search for lower states in our DFT code (292 atoms): 599 s on 32 vCPUs (AMD EPYC).", "HSE06 relaxation in our DFT code, 2 runs (292 atoms): 24 to 43 s each on one H200.", "HSE06 single point with a search for lower states in our DFT code (292 atoms): 35 s on one H200.", "HISS single point with a search for lower states in our DFT code, 2 runs (292 to 293 atoms): 58 to 76 s each on one H100.", "HISS single point with a search for lower states in our DFT code (292 atoms): 620 s on 32 vCPUs (AMD EPYC).", "TASK single point with a search for lower states in our DFT code, 2 runs (292 atoms): 135 to 139 s each on 16 vCPUs (AMD EPYC).", "r²SCAN single point with a search for lower states in our DFT code (293 atoms): 18 s on one H100.", "HSE06 relaxation in our DFT code, 5 runs (293 atoms): 16 to 26 s each on one H100.", "HSE06 single point with a search for lower states in our DFT code, 4 runs (293 atoms): 39 to 43 s each on one H100.", "r²SCAN displacements of hydrogen in our DFT code (293 atoms): 674 s on 16 vCPUs (Intel Xeon 6975P-C)."]}